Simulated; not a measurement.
{"formula": "Ti5In3", "space_group": "Fmmm", "property": "a calculation that gave no result", "of": {"calculation": "magnetocrystalline anisotropy", "settings": {"functional": "r2SCAN", "self-consistent": false}}, "method": {"name": "magnetocrystalline anisotropy, for the crystal as relaxed in r²SCAN", "program": "dft"}, "notes": ["The remaining notes are on the crystal's structure and ground state.", "r²SCAN can give a metal moments that are too large, or that the real one lacks, and can choose the wrong order."], "caution": "The crystal's structure or ground state is in some doubt; see the notes after the results.", "structure": {"cell": {"a": 5.948, "b": 8.617, "c": 11.855}, "sites": [["Ti", "4a", 0, 0, 0], ["Ti", "16j", 0.25, 0.25, 0.1205], ["In", "4b", 0, 0, 0.5], ["In", "8i", 0, 0, 0.2441]], "relaxed_in": "r²SCAN", "starting_structure": "a calculated one from the Alexandria database"}, "ground_state": {"method": "r²SCAN", "program": "dft", "energy_above_hull_meV_per_atom": 40, "magnetic_order": "antiferromagnetic"}, "notes_on_the_results": {"notes": ["The anisotropy is not settled, since the spins' response to spin–orbit coupling could not be solved.", "The remaining notes are on the crystal's structure and ground state.", "The crystal's relaxation moved far from the starting structure.", "Another structure of this formula, one from Alexandria in space group Cmmm, lies 14 meV per atom below the crystal.", "In its magnetic order, a distortion strains the crystal by up to 0.2%, which is averaged out in the structure that is given."]}, "run_times": {"this_calculation": ["r²SCAN single point with force-theorem magnetic anisotropy, stopped by an error (16 atoms, 175 k-points, spin-polarised): 2.2 min on 16 vCPUs (Intel Xeon)."]}}